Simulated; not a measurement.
{"formula": "ZrCo2Zn", "space_group": "Fm-3m", "property": "orbital make-up of the electronic states", "method": {"name": "r²SCAN, with Löwdin's projections of the states", "program": "our DFT code", "known_error": "In our tests on 61 crystals, our DFT code and VASP agreed within 0.05 eV on a centre and 1 point on a share nine times in ten, but another choice of orbitals often changes a share by 10 to 60% of itself, and typically moves a centre by 0.1 eV, or by 0.3 for an early metal's d and 0.7 for a metal's p."}, "notes": ["Our DFT code projects the states on free atoms' orbitals, made orthogonal by Löwdin's method, and our own script averages over energy, so counts and shares are approximate.", "A shell's centre is the mean energy of the middle 80% of its filled states, over all its element's atoms, and its marks are the means around their 10% and 90% points. Its count includes its share of the bonds, so a formally empty shell has one too.", "In our tests against measurement (in arXiv:1505.05245 and arXiv:2007.11150), r²SCAN put the d states of Zn and Cd 1.6 to 3.2 eV too high.", "Energies are from the Fermi level, and states are counted down to −12 eV, or −17 for Zr 4d and Zn 3d. A shell may have gaps between its marks, so its centre is a mean and needn't be a level. Weight in a distant band can pull a mark far out, and the centre too.", "Densities of states are of both spins, and are converged to about 5%, except beside narrow peaks and in dips. Those at the Fermi level are averaged over about 0.1 eV, so beside a steep edge they take in its tail.", "The rest of the states lies in shells that aren't named, such as most elements' outer s, or in no orbital, as between the atoms. Most metals' empty p shells aren't projected on, so their neighbours' counts and shares take in part of that weight.", "The remaining notes are on the crystal's structure and ground state.", "r²SCAN puts the magnetic metals Cr, Fe and Co too low in energy beside many of their compounds, so one that has been made can seem unstable, most of all where that element is among its competing phases.", "r²SCAN can give a metal moments that are too large, or that the real one lacks, and can choose the wrong order."], "caution": "The crystal's structure or ground state is in some doubt; see the notes after the results.", "structure": {"cell": {"a": 6.062}, "sites": [["Zr", "4a", 0, 0, 0], ["Co", "8c", 0.25, 0.25, 0.25], ["Zn", "4b", 0.5, 0.5, 0.5]], "relaxed_in": "r²SCAN", "starting_structure": "a calculated one from the Materials Project"}, "values": {"filled_shells": {"Zr 4d": {"electrons_per_atom": 3.5, "centre_eV": -2.19, "lower_mark_eV": -4.9, "upper_mark_eV": -0.6}, "Co 3d": {"electrons_per_atom": 7.9, "centre_eV": -1.74, "lower_mark_eV": -3.2, "upper_mark_eV": -0.7}, "Zn 3d": {"electrons_per_atom": 9.9, "centre_eV": -6.87, "lower_mark_eV": -7.0, "upper_mark_eV": -6.7}}, "states_at_the_fermi_level_per_eV_per_atom": 0.42, "mean_states_per_eV_per_atom_in_ranges_from_the_fermi_level": {"−1.5 to 0 eV": 1.56, "−0.3 to 0 eV": 0.57, "0 to 0.3 eV": 0.33, "0 to 1.5 eV": 0.39}, "shares_at_the_fermi_level_percent": {"Co 3d": 46, "Zr 4d": 23, "Zn 3d": 1, "the rest": 30}, "states_at_the_fermi_level_per_eV_per_atom_of_its_element": {"Zr 4d": 0.38, "Co 3d": 0.38, "Zn 3d": 0.015}}, "ground_state": {"method": "r²SCAN", "program": "our DFT code", "energy_above_hull_meV_per_atom": 34, "magnetic_order": "antiferromagnetic"}, "notes_on_the_results": {"notes": ["Within 1.5 eV of the Fermi level the density of states, per eV and atom and averaged over about 0.1 eV, is highest (2.57) at −0.95 eV. It stays above half of that from −1.43 to −0.58 eV. Within 1.5 eV of the Fermi level it is lowest (0.26) at +0.70 eV.", "The remaining notes are on the crystal's structure and ground state.", "In its magnetic order, a distortion strains the crystal by up to 2.2%, which is averaged out in the structure that is given."]}, "run_times": {"this_property": ["Our DFT code, r²SCAN single point with density of states (8 atoms, 384 k-points, 2,475-point k-mesh for the density of states, spin-polarised): 35 s on 16 vCPUs (AMD EPYC)."]}}